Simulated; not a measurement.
{"material": "Pnma FeB(210) on P6/mmm NbAu₂(11-20)", "family": "joints between two conductors", "design": {"substrate": "NbAu2", "film": "FeB", "fit": 1}, "method": "One abrupt interface between two stoichiometric slabs in vacuum, at 0 K, with the film strained to the substrate. Indices are on the axes of each space group's standard setting. Each crystal was relaxed beforehand in r²SCAN+rVV10 in VASP. The learned potential PET-MAD ranked its faces and endings, and with D3 chose the arrangement, and but for magnetic metals and some other magnets set the film's thinning and inner displacements and each slab's far face, which DFT holds as they are. r²SCAN+rVV10 in our DFT code (PAW, 480 eV, dipole correction) relaxed up to 6 Å on each side of the interface, and the same atoms of each slab alone, for up to three pairs of endings. The values are those of the pair with the highest work of separation less the cost of its two cuts, which is the potential's less what the bare slabs gain in DFT.", "check_against_measurements": {"summary": "The works were compared with published values for 30 pairs. The 6 pairs of solid elements, whose values rest on estimated surface energies, were 0.27 J/m² off (root mean square), but the 24 of a metal on a carbide, nitride or boride, mostly measured as liquid drops and then raised by 28% (the median by which the solid metals' calculated surface energies exceed their liquids' measured surface tensions), were 1.3 J/m² too high on average, and their differences hardly beat predicting none (1.15 against 1.26 J/m²). The work functions of 41 faces, nearly all of elements, were 0.31 eV off, and 0.11 eV too low on average. Works between other compounds, and the distance, are unchecked. About a fifth of the library was added after this comparison: most of its magnets, ordered alloys and semimetals, every crystal of over 24 atoms, and those with Pr, Nd or a noble gas.", "properties": {"work of separation": {"bar": "missed, with an error in a change of 1.18 J/m², against a bar of 0.45 and 1.44 for predicting no change", "least_change_taken_as_resolved": "1.45 J/m²"}, "contact potential": {"bar": "missed, with an error in a change of 0.41 eV, against a bar of 0.30 and 0.82 for predicting no change", "least_change_taken_as_resolved": "0.45 eV"}}}, "warnings": ["r²SCAN often makes a magnetic metal's moments too large, as it may FeB's.", "Nothing tests how far the two crystals would react in time, or whether this interface could be grown. Other faces, endings or oxygen contents can give very different values."], "substrate": {"formula": "NbAu2", "space_group": "P6/mmm", "lattice_lengths_A": [4.65, 4.65, 2.733], "face": "(11-20)", "cells_in_the_ending": 1, "outer_planes_before_relaxing": "NbAu₂, NbAu₂ at 2.3 Å", "on_the_relaxed_bare_face": "each element's outermost atom lies at a depth of 0.0 Å for Au and 0.3 Å for Nb", "bare_work_function_eV": 5.13}, "film": {"formula": "FeB", "space_group": "Pnma", "lattice_lengths_A": [5.477, 2.916, 4.067], "face": "(210)", "cells_in_the_ending": 1, "outer_planes_before_relaxing": "Fe₂B₂, Fe₂B₂ at 0.6 Å, Fe₂B₂ at 2.1 Å, Fe₂B₂ at 2.6 Å", "on_the_relaxed_bare_face": "each element's outermost atom lies at a depth of 0.0 Å for B and 0.3 Å for Fe", "note": "The lattice lengths are the unstrained crystal's, and the bare levels the strained film's.", "bare_work_function_eV": 5.1}, "fit": "2 cells of FeB(210) on 3 of NbAu₂(11-20), with [1-20] along [1-100], in 66.1 Å² and 141 atoms; the film is strained by +0.8% and +0.7% in the plane and −0.8% along its normal", "values": {"work_of_separation_J_per_m2": 3.64, "shortest_distance_across_A": 2.12, "contact_potential_eV": -0.04}, "standard_errors": {}, "definitions": {"work_of_separation_J_per_m2": "The energy to part the interface into two relaxed slabs, with the film still strained.", "shortest_distance_across_A": "The shortest distance between an atom of the substrate and one of the film.", "contact_potential_eV": "The film's work function less the substrate's, on the bare faces that join."}, "search": ["the learned potential PET-MAD, with D3's dispersion, relaxed 32 placings, and has a work of separation of 4.15 J/m² for this one", "NbAu₂ ends, before relaxing and in one cell of its face, in NbAu₂, NbAu₂ at 2.3 Å", "FeB ends, before relaxing and in one cell of its face, in Fe₂B₂, Fe₂B₂ at 0.6 Å, Fe₂B₂ at 2.1 Å, Fe₂B₂ at 2.6 Å", "the potential has no spin, and was given Cr in place of Fe", "in the search, magnetic FeB kept its bulk's structure throughout"], "other_endings": [], "bonding": "shortest distance across 2.12 Å (B–Au, the film's atom first); contacts within 1.17 times their covalent radii and 0.7 Å of both atoms' shortest: B–Au 7.6 per nm² at 2.12–2.52 Å, B–Nb 7.6 per nm² at 2.26–2.50 Å, Fe–Au 13.6 per nm² at 2.53–3.06 Å, Fe–Nb 6.1 per nm² at 2.54–2.91 Å", "magnetism": ["bulk FeB is ferromagnetic, with 2.2 µB on Fe and 2.0 µB for each formula unit, which came lowest from 10 collinear starts in VASP's r²SCAN before it was relaxed, by 5 meV for each magnetic atom; longer and non-collinear orders weren't tried, and the real crystal's may differ", "in our DFT code's spheres, which differ from VASP's, its magnetic atoms nearest the interface have 2.0 to 2.4 µB on Fe, against 2.2 µB on Fe at the bare face; inside the slab they have 2.1 µB on Fe", "with spins started as in the bulk, the joined cell has 101.7 µB, and its parts 102.1"], "moments_of_the_structures_atoms_bohr_magnetons": [-0.02, 0.0, 0.0, 0.01, 0.0, 0.0, 0.0, 0.0, 0.0, -0.03, 0.0, 0.0, 0.1, -0.0, 0.02, 0.0, 0.0, 0.0, 0.01, 0.0, 0.0, 0.01, 0.0, -0.0, 0.03, -0.0, -0.0, 0.01, 0.0, 0.02, 0.05, 0.0, 0.0, -0.01, -0.0, 0.0, -0.01, -0.0, -0.0, -0.0, -0.01, -0.0, -0.09, -0.01, 0.0, -0.14, -0.14, 2.63, 2.63, 2.22, 2.23, -0.06, -0.06, -0.06, -0.06, 2.17, 2.16, 2.14, 2.14, -0.06, -0.06, -0.05, -0.05, 2.12, 2.14, 2.11, 2.13, -0.05, -0.05, -0.06, -0.05, 2.12, 2.14, 2.1, 2.1, -0.05, -0.05, -0.06, -0.06, 2.13, 2.23, 2.12, 2.08, -0.06, -0.05, -0.07, -0.04, 2.05, 2.03, 2.25, 2.02, -0.09, -0.07, -0.14, -0.14, 2.63, 2.63, 2.22, 2.22, -0.06, -0.06, -0.06, -0.06, 2.17, 2.17, 2.14, 2.14, -0.06, -0.06, -0.05, -0.05, 2.12, 2.12, 2.11, 2.14, -0.05, -0.05, -0.06, -0.05, 2.14, 2.1, 2.12, 2.16, -0.05, -0.05, -0.05, -0.06, 2.16, 2.21, 2.27, 2.24, -0.06, -0.06, -0.06, -0.06, 2.15, 2.41, 2.22, 2.25, -0.08, -0.06], "structure": {"cell_A": [[0.0, 8.055, 0.0], [-8.2, 0.0, 0.0], [0.0, 0.0, 35.84]], "symbols": "Nb Au Au Nb Au Au Nb Au Au Nb Au Au Nb Au Au Nb Au Au Nb Au Au Nb Au Au Nb Au Au Nb Au Au Nb Au Au Nb Au Au Nb Au Au Nb Au Au Nb Au Au B B Fe Fe Fe Fe B B B B Fe Fe Fe Fe B B B B Fe Fe Fe Fe B B B B Fe Fe Fe Fe B B B B Fe Fe Fe Fe B B B B Fe Fe Fe Fe B B B B Fe Fe Fe Fe B B B B Fe Fe Fe Fe B B B B Fe Fe Fe Fe B B B B Fe Fe Fe Fe B B B B Fe Fe Fe Fe B B B B Fe Fe Fe Fe B B", "substrate_atoms": 45, "positions_from_the_learned_potential_A": [[-5.47, 0.0, 7.22], [-4.1, 5.47, 6.89], [-4.1, 2.59, 6.89], [-5.47, 4.03, 9.25], [-4.1, 1.36, 9.36], [-4.1, 6.7, 9.36], [-5.47, 8.05, 11.66], [-4.1, 5.37, 11.66], [-4.1, 2.68, 11.66], [-5.5, 4.03, 14.05], [-4.08, 1.29, 13.92], [-4.11, 6.69, 13.99], [-5.61, 8.02, 16.52], [-4.17, 5.36, 16.29], [-4.11, 2.49, 16.27], [-2.73, 0.0, 7.22], [-1.37, 5.47, 6.89], [-1.36, 2.59, 6.89], [-2.74, 4.03, 9.25], [-1.37, 1.36, 9.36], [-1.37, 6.7, 9.36], [-2.73, 8.05, 11.66], [-1.37, 5.37, 11.66], [-1.37, 2.68, 11.66], [-2.76, 4.01, 14.03], [-1.36, 1.26, 13.86], [-1.37, 6.64, 14.02], [-2.49, 7.96, 16.69], [-1.41, 5.27, 16.34], [-1.43, 2.57, 16.15], [-8.2, 0.0, 7.22], [-6.83, 5.47, 6.89], [-6.83, 2.59, 6.89], [-0.0, 4.03, 9.25], [-6.83, 1.36, 9.36], [-6.84, 6.7, 9.36], [0.0, 8.05, 11.66], [-6.83, 5.37, 11.66], [-6.83, 2.68, 11.66], [-0.01, 4.01, 13.99], [-6.79, 1.39, 13.98], [-6.83, 6.73, 13.95], [-8.16, 0.16, 16.15], [-6.92, 5.51, 16.36], [-6.87, 2.74, 16.39], [-2.99, 1.17, 28.95], [-1.87, 5.19, 28.95], [-1.89, 3.05, 28.81], [-2.97, 7.07, 28.81], [-5.02, 0.63, 28.39], [-3.94, 4.65, 28.39], [-3.92, 2.51, 28.25], [-5.04, 6.53, 28.25], [-2.99, 3.31, 26.97], [-1.87, 7.33, 26.97], [-1.89, 5.19, 26.83], [-2.97, 1.16, 26.83], [-5.02, 2.77, 26.41], [-3.94, 6.79, 26.41], [-3.92, 4.65, 26.27], [-5.04, 0.62, 26.27], [-2.99, 5.45, 24.99], [-1.87, 1.42, 24.99], [-1.89, 7.33, 24.85], [-2.97, 3.3, 24.85], [-5.02, 4.91, 24.43], [-3.94, 0.88, 24.43], [-3.92, 6.79, 24.29], [-5.04, 2.76, 24.29], [-2.99, 7.59, 23.02], [-1.87, 3.56, 23.02], [-1.89, 1.41, 22.88], [-2.97, 5.44, 22.88], [-5.02, 7.05, 22.45], [-3.94, 3.02, 22.45], [-3.92, 0.87, 22.31], [-5.04, 4.9, 22.31], [-2.99, 1.67, 21.04], [-1.87, 5.7, 21.04], [-1.89, 3.55, 20.9], [-2.97, 7.58, 20.9], [-5.02, 1.13, 20.47], [-3.94, 5.16, 20.47], [-3.92, 3.01, 20.33], [-5.04, 7.04, 20.33], [-2.99, 3.81, 19.06], [-1.87, 7.84, 19.06], [-1.89, 5.69, 18.92], [-2.97, 1.66, 18.92], [-5.02, 3.27, 18.49], [-3.94, 7.3, 18.49], [-3.92, 5.15, 18.35], [-5.04, 1.12, 18.35], [-7.09, 1.17, 28.95], [-5.97, 5.19, 28.95], [-5.99, 3.05, 28.81], [-7.07, 7.07, 28.81], [-0.92, 0.63, 28.39], [-8.04, 4.65, 28.39], [-8.02, 2.51, 28.25], [-0.94, 6.53, 28.25], [-7.09, 3.31, 26.97], [-5.97, 7.33, 26.97], [-5.99, 5.19, 26.83], [-7.07, 1.16, 26.83], [-0.92, 2.77, 26.41], [-8.04, 6.79, 26.41], [-8.02, 4.65, 26.27], [-0.94, 0.62, 26.27], [-7.09, 5.45, 24.99], [-5.97, 1.42, 24.99], [-5.99, 7.33, 24.85], [-7.07, 3.3, 24.85], [-0.92, 4.91, 24.43], [-8.04, 0.88, 24.43], [-8.02, 6.79, 24.29], [-0.94, 2.76, 24.29], [-7.09, 7.59, 23.02], [-5.97, 3.56, 23.02], [-5.99, 1.41, 22.88], [-7.07, 5.44, 22.88], [-0.92, 7.05, 22.45], [-8.04, 3.02, 22.45], [-8.02, 0.87, 22.31], [-0.94, 4.9, 22.31], [-7.09, 1.67, 21.04], [-5.97, 5.7, 21.04], [-5.99, 3.55, 20.9], [-7.07, 7.58, 20.9], [-0.92, 1.13, 20.47], [-8.04, 5.16, 20.47], [-8.02, 3.01, 20.33], [-0.94, 7.04, 20.33], [-7.09, 3.81, 19.06], [-5.97, 7.84, 19.06], [-5.99, 5.69, 18.92], [-7.07, 1.66, 18.92], [-0.92, 3.27, 18.49], [-8.04, 7.3, 18.49], [-8.02, 5.15, 18.35], [-0.94, 1.12, 18.35]], "relaxed_positions_A": [[-5.47, 0.0, 7.22], [-4.1, 5.47, 6.89], [-4.1, 2.59, 6.89], [-5.47, 4.03, 9.25], [-4.1, 1.36, 9.36], [-4.1, 6.7, 9.36], [-5.47, 8.05, 11.66], [-4.1, 5.37, 11.66], [-4.1, 2.68, 11.66], [-5.47, 4.02, 14.03], [-4.09, 1.32, 13.98], [-4.1, 6.7, 14.0], [-5.59, 8.04, 16.45], [-4.12, 5.42, 16.34], [-4.08, 2.58, 16.34], [-2.73, 0.0, 7.22], [-1.37, 5.47, 6.89], [-1.36, 2.59, 6.89], [-2.74, 4.03, 9.25], [-1.37, 1.36, 9.36], [-1.37, 6.7, 9.36], [-2.73, 8.05, 11.66], [-1.37, 5.37, 11.66], [-1.37, 2.68, 11.66], [-2.74, 4.0, 14.03], [-1.37, 1.29, 13.9], [-1.38, 6.66, 14.01], [-2.62, 8.07, 16.53], [-1.37, 5.37, 16.39], [-1.36, 2.62, 16.21], [-8.2, 0.0, 7.22], [-6.83, 5.47, 6.89], [-6.83, 2.59, 6.89], [-0.0, 4.03, 9.25], [-6.83, 1.36, 9.36], [-6.84, 6.7, 9.36], [0.0, 8.05, 11.66], [-6.83, 5.37, 11.66], [-6.83, 2.68, 11.66], [0.01, 4.01, 14.0], [-6.81, 1.36, 13.96], [-6.82, 6.71, 13.96], [-8.2, 0.1, 16.09], [-6.86, 5.48, 16.35], [-6.81, 2.72, 16.33], [-2.99, 1.17, 28.93], [-1.87, 5.2, 28.93], [-1.89, 3.05, 28.79], [-2.97, 7.08, 28.79], [-5.02, 0.63, 28.37], [-3.94, 4.65, 28.37], [-3.92, 2.51, 28.23], [-5.04, 6.53, 28.23], [-2.99, 3.31, 26.95], [-1.87, 7.33, 26.95], [-1.89, 5.19, 26.81], [-2.97, 1.16, 26.81], [-5.02, 2.77, 26.39], [-3.94, 6.79, 26.39], [-3.92, 4.65, 26.25], [-5.04, 0.62, 26.25], [-2.99, 5.45, 24.97], [-1.87, 1.42, 24.97], [-1.89, 7.33, 24.83], [-2.97, 3.3, 24.83], [-5.02, 4.91, 24.41], [-3.94, 0.88, 24.41], [-3.92, 6.79, 24.27], [-5.04, 2.76, 24.27], [-2.99, 7.59, 22.99], [-1.87, 3.56, 22.99], [-1.89, 1.41, 22.85], [-2.97, 5.44, 22.85], [-5.02, 7.05, 22.42], [-3.95, 3.02, 22.43], [-3.93, 0.87, 22.28], [-5.05, 4.9, 22.3], [-2.98, 1.67, 21.01], [-1.86, 5.72, 21.03], [-1.9, 3.55, 20.88], [-2.96, 7.59, 20.86], [-5.02, 1.13, 20.41], [-3.94, 5.18, 20.51], [-3.9, 3.0, 20.32], [-5.08, 7.05, 20.29], [-2.99, 3.81, 19.0], [-1.88, 7.83, 18.88], [-1.94, 5.67, 18.97], [-2.93, 1.67, 18.91], [-5.05, 3.29, 18.61], [-3.93, 7.23, 18.58], [-3.96, 5.13, 18.43], [-4.86, 1.14, 18.26], [-7.09, 1.17, 28.93], [-5.98, 5.2, 28.93], [-5.99, 3.05, 28.79], [-7.07, 7.08, 28.79], [-0.92, 0.63, 28.37], [-8.04, 4.65, 28.37], [-8.03, 2.51, 28.23], [-0.94, 6.53, 28.23], [-7.09, 3.31, 26.95], [-5.98, 7.33, 26.95], [-5.99, 5.19, 26.81], [-7.07, 1.16, 26.81], [-0.92, 2.77, 26.39], [-8.04, 6.79, 26.39], [-8.03, 4.65, 26.25], [-0.94, 0.62, 26.25], [-7.09, 5.45, 24.97], [-5.98, 1.42, 24.97], [-5.99, 7.33, 24.83], [-7.07, 3.3, 24.83], [-0.92, 4.91, 24.41], [-8.04, 0.88, 24.41], [-8.03, 6.79, 24.27], [-0.94, 2.76, 24.27], [-7.09, 7.59, 22.99], [-5.98, 3.56, 22.99], [-5.99, 1.41, 22.85], [-7.07, 5.44, 22.85], [-0.91, 7.05, 22.41], [-8.05, 3.02, 22.41], [-8.02, 0.87, 22.26], [-0.93, 4.9, 22.29], [-7.08, 1.66, 20.97], [-5.98, 5.71, 21.02], [-6.02, 3.56, 20.86], [-7.07, 7.58, 20.84], [-0.91, 1.13, 20.36], [-8.04, 5.18, 20.45], [-7.99, 3.0, 20.27], [-0.97, 7.05, 20.25], [-7.1, 3.81, 18.9], [-5.92, 7.85, 18.86], [-6.02, 5.68, 18.93], [-7.05, 1.6, 18.79], [-0.94, 3.3, 18.6], [-8.0, 7.24, 18.45], [-8.09, 5.12, 18.28], [-0.98, 1.09, 18.07]], "largest_force_eV_per_A": 0.078}, "run_times": ["structure search with the learned potential PET-MAD and D3 (141 atoms): 205 s on 16 vCPUs (AMD EPYC).", "r²SCAN+rVV10 relaxation of a slab in our DFT code, 3 runs (45 to 141 atoms): 47 to 1,514 s each on 16 vCPUs (AMD EPYC, Intel Xeon).", "r²SCAN+rVV10 single point of a slab in our DFT code (141 atoms): 1,148 s on 60 vCPUs (AMD EPYC).", "r²SCAN+rVV10 single point of a slab in our DFT code, 2 runs (45 to 96 atoms): 21 to 264 s each on 16 vCPUs (AMD EPYC, Intel Xeon)."]}